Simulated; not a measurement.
{"formula": "Ca3Si2O7", "space_group": "Ima2", "property": "Pockels effect", "method": {"name": "r²SCAN perturbation theory for χ⁽²⁾, the Raman tensors, the Born charges and the vibrations at Γ, in a clamped cell at 0 K and at low optical frequency", "program": "The DFT code, with our own scripts for combining those by Veithen, Gonze and Ghosez's formula", "known_error": "In our tests on ten bulk crystals with gaps over 1.5 eV in r²SCAN, a main entry was typically 16% from the measured one and 0.6 to 1.3 times it, but three or four times off against films of AlN and GaN, and other entries were rougher."}, "notes": ["r is in Voigt's notation, with x, y and z along a, b and c. Symmetry gives the entries that aren't listed, and all change sign in the inverted crystal.", "Each largest value is over all polarisations of the light and directions of the field. The field's sense, which isn't given, is the one that makes r positive, and its parts' signs follow that.", "A field E changes the refractive index n by −n³rE/2.", "The remaining notes are on the crystal's structure and ground state.", "The gap in r²SCAN is typically 20 to 30% too narrow, by our tests."], "structure": {"cell": {"a": 21.97, "b": 5.084, "c": 11.436}, "sites": [["Ca", "4a", 0, 0, 0], ["Ca", "4b", 0.25, 0.0011, 0.2984], ["Ca", "8c", 0.1043, 0.5031, 0.23], ["Ca", "8c", 0.1682, 0.5032, 0.5231], ["Si", "4a", 0, 0, 0.2527], ["Si", "4b", 0.25, 0.5728, 0.1092], ["Si", "8c", 0.1004, 0.0588, 0.4204], ["O", "4b", 0.25, 0.2473, 0.6095], ["O", "4b", 0.25, 0.7078, 0.9779], ["O", "8c", 0.041, 0.1878, 0.3429], ["O", "8c", 0.0419, 0.6788, 0.6716], ["O", "8c", 0.0917, 0.1931, 0.5476], ["O", "8c", 0.0962, 0.7426, 0.4156], ["O", "8c", 0.1589, 0.1983, 0.3584], ["O", "8c", 0.1912, 0.7032, 0.176]], "relaxed_in": "r²SCAN", "starting_structure": "a measured one from the Crystallography Open Database"}, "values": {"largest_r_pm_per_V": 0.7, "largest_n3r_pm_per_V": 3.29, "largest_n3r_over_the_permittivity_along_the_field_pm_per_V": 0.41, "of_the_largest_r": {"light_polarised": "along c", "field": "along c", "electrons_part_pm_per_V": 0.24, "ions_part_pm_per_V": 0.46, "clamped_permittivity_along_the_field": 8.01}, "r_pm_per_V": {"r33": -0.7, "r23": 0.46, "r42": 0.42, "r13": 0.06, "r51": 0.02}, "electrons_parts_pm_per_V": {"r33": -0.24, "r23": 0.09, "r42": 0.09, "r13": 0.08, "r51": 0.08}, "ions_parts_pm_per_V": {"r33": -0.46, "r23": 0.38, "r42": 0.34, "r13": -0.02, "r51": -0.06}, "refractive_indices_for_light_polarised": {"along a": 1.678, "along b": 1.675, "along c": 1.674}}, "measured": ["Measured: refractive index 1.647 (kilchoanite, at 589 nm, least principal value).", "Measured: refractive index 1.65 (kilchoanite, at 589 nm, greatest principal value)."], "ground_state": {"method": "r²SCAN", "program": "dft", "energy_above_hull_meV_per_atom": 1, "magnetic_order": "none"}, "notes_on_the_results": {"notes": ["The electrons' response keeps r²SCAN's own gap, which is about 5.4 eV on its k-mesh, though a mesh can miss the band edges. The cell is clamped, as above its acoustic resonances, so the part that a piezoelectric strain adds is left out.", "The product n³r is largest for about the same light and field as r.", "The ratio of n³r to the clamped permittivity along the field is largest for about the same light and field as r."]}, "run_times": {"this_property": ["r²SCAN DFPT Raman tensors and χ⁽²⁾ with their ground state (48 atoms, 9 k-points, 36-point k-mesh for the density and further k-points of its own for the field's response): 3.5 min on 16 vCPUs (AMD EPYC).", "r²SCAN DFPT Γ-point phonons, permittivity and Born charges with their ground state (48 atoms, 24 k-points, further k-points of its own for the field's response): 4.6 min on 16 vCPUs (AMD EPYC).", "Together these used 2.1 vCPU-hours."]}}